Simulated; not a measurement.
{"material": "amorphous SiO₂/largely crystalline HfO₂ with an oxide layer of 75% Ge and 25% Th", "family": "dipole layers between amorphous silica and largely crystalline hafnia", "design": {"dopant": "Ge", "codopant": "Th", "share": 25}, "added_cations_1e14_per_cm2": {"Ge": 5.44, "Th": 1.81}, "method": "Learned potentials made this structure. NEP89 quenched the two films, and PET-MAD relaxed them, and then, with every mass set to 25 u, melted the middle of the stack at 5000 K, held it at 3200 K for 4.5 ps, cooled it to 1400 K in 9 ps and then to 100 K, and relaxed it. r²SCAN at 500 eV (PAW, Γ point, dipole correction) then relaxed it for up to 12 steps, towards 0.12 eV/Å. Atoms tagged 0 stayed where the potentials put them, and those tagged 2 moved as one body. The undoped stacks' and crystalline oxides' values were calculated beforehand in the DFT code, with the same PAW files. A threshold shift is the vacuum step of a blank, which is the same stack with a layer of HfO₂, less this stack's.", "check_against_measurements": "This method missed its check: for six elements, differences between mean shifts were 0.32 V off, where 0.25 was allowed and predicting no change gives 0.44. That supports a large change's direction, and not its size. The other quantities are unchecked. No measured shift was compared for Ge. No measured shift was compared for Th.", "limits": "There is no silicon channel, gate metal or fixed charge, and the layer was put at the interface by hand. The potentials have no explicit long-range electrostatics. PET-MAD's energies favour large dipoles more than r²SCAN's do, so it probably exaggerates differences between layers. The slab's free faces can set its gap. The melt's height is fixed by an assumed volume for each oxide, which the added thickness mostly repeats.", "note": "This is one small glass. Its step scatters from glass to glass by 0.6 to 1.2 V, depending on the layer, so only the mean of many is a prediction. A state's shares are as the DFT code divides it among the atoms, and another division would give other shares.", "zero_of_the_shifts": "The blank only adds HfO₂ to HfO₂, which should shift nothing, yet its vacuum step lies 0.26 ± 0.05 V from that of the stack with no layer, for an unknown cause. So the zero of these shifts is unsure by about that much, and those from the blank were mostly more negative than the measured ones. This layer's mean shift is negative from the blank and positive from the stack with no layer, so the calculation doesn't show which way it moves a threshold.", "threshold_shift_of_all_cells_V": {"mean": -0.106, "standard_error": 0.07, "cells": 124, "mean_from_the_stack_with_no_layer": 0.166}, "r2SCAN": {"vacuum_step_hafnia_less_silica_eV": -1.564, "slab_gap_eV": 4.302, "highest_filled_state_shares": {"O": 0.95, "Si": 0.01, "Hf": 0.04, "Ge": 0.0, "Th": 0.0}, "lowest_empty_state_shares": {"O": 0.39, "Si": 0.0, "Hf": 0.6, "Ge": 0.0, "Th": 0.0}, "threshold_shift_V": -0.435, "largest_force_left_eV_per_angstrom": 0.119, "dopants": {"Ge": {"effective_coordination_number": 3.98, "oxygen_bond_angstrom": 1.75, "share_of_its_oxygens_on_Si": 0.05, "share_of_its_oxygens_on_Hf": 0.65}, "Th": {"effective_coordination_number": 5.73, "oxygen_bond_angstrom": 2.338, "share_of_its_oxygens_on_Si": 0.33, "share_of_its_oxygens_on_Hf": 0.58}}, "Si_O_Si_bridges": 46, "oxygens_on_one_Si": 4, "O_O_bonds": 0}, "HSE06_on_that_structure": {"vacuum_step_hafnia_less_silica_eV": -1.68, "slab_gap_eV": 5.346}, "structure_from_the_learned_potentials": {"cell_angstrom": [10.5, 10.5, 29.0], "elements": "O O O O Si O O Si O O O Si O O Si O O Si O O O O O O O O O O Si O Si O Si O O Si O Si O O O O Si O Si O O Si O O Si Si Si O O Si O O O O O Si Si O Si Si O Si Si Si O O O O O O O O O O O Hf Hf O Hf Hf O O O O O O O O O O O O O Hf O Hf O Hf O O O Hf O O O O Hf O O O O O Hf O Hf O Hf Hf Hf Hf Hf Hf Hf Hf O O O Hf Hf O O Hf O O O Hf O Hf O Ge Th O O Th Ge Ge O O O O O Ge O Ge O O O O Ge O O O", "tags": "101111010100111100110011010010011000100010010101010101110000000101001001112111112221212111222121222222121211122211112212112111112122122222221112111111111111111111111111", "positions_angstrom": [[1.566, 2.051, 9.678], [8.316, 8.392, 5.292], [4.983, 5.216, 12.084], [2.319, 0.619, 11.632], [2.863, 1.868, 10.682], [6.309, 3.287, 11.152], [6.318, 6.711, 5.114], [4.966, 3.596, 12.037], [1.421, 1.264, 5.368], [6.346, 0.355, 10.451], [6.534, 1.057, 5.793], [5.37, 5.598, 5.806], [4.039, 9.65, 9.91], [4.53, 5.342, 9.509], [9.206, 8.892, 12.645], [8.266, 4.391, 12.56], [9.181, 1.003, 5.434], [1.27, 0.757, 8.665], [7.997, 9.857, 12.293], [8.354, 1.823, 11.471], [0.269, 9.429, 5.569], [5.67, 9.144, 5.601], [8.807, 7.42, 11.974], [3.137, 7.418, 8.899], [2.613, 5.385, 7.409], [6.884, 6.309, 10.512], [7.86, 4.992, 7.97], [8.038, 2.604, 7.151], [5.304, 6.065, 10.76], [3.978, 0.631, 5.569], [2.709, 4.539, 6.025], [9.376, 6.338, 9.688], [3.481, 8.219, 10.27], [3.137, 3.019, 6.322], [5.168, 0.045, 7.866], [8.206, 8.943, 8.193], [0.97, 10.018, 9.648], [0.126, 0.5, 5.951], [1.202, 4.577, 5.432], [2.591, 0.856, 7.738], [3.483, 3.084, 11.561], [9.595, 8.329, 7.614], [6.825, 8.054, 5.875], [4.664, 7.497, 11.067], [2.78, 1.459, 6.237], [4.173, 1.625, 9.751], [8.992, 4.563, 5.63], [8.251, 7.166, 10.462], [10.44, 6.802, 5.64], [6.425, 1.201, 13.144], [10.389, 5.257, 6.113], [1.387, 9.827, 11.227], [3.793, 6.082, 8.249], [0.096, 9.573, 12.158], [8.91, 3.832, 9.979], [7.211, 0.703, 11.838], [3.939, 5.173, 5.137], [8.042, 10.459, 7.627], [7.034, 8.044, 7.504], [0.086, 0.824, 7.564], [4.993, 6.322, 7.206], [9.786, 8.22, 5.999], [7.77, 4.099, 6.62], [8.113, 8.642, 9.771], [9.235, 4.966, 8.84], [5.045, 0.308, 9.471], [6.305, 4.276, 5.962], [5.329, 0.082, 6.243], [7.994, 3.404, 11.298], [7.97, 1.132, 6.516], [10.423, 5.112, 7.748], [2.214, 8.433, 11.249], [3.63, 7.309, 17.142], [9.811, 3.507, 20.265], [5.755, 7.072, 23.832], [6.684, 2.351, 17.793], [7.209, 3.578, 19.898], [0.831, 2.266, 15.536], [4.63, 0.022, 20.292], [2.488, 8.476, 19.374], [8.518, 1.82, 22.07], [1.798, 8.817, 23.458], [4.384, 0.068, 22.359], [4.439, 9.064, 15.259], [9.632, 3.57, 22.359], [6.11, 5.32, 19.736], [5.796, 5.315, 21.876], [1.702, 0.304, 19.595], [8.579, 2.693, 16.006], [10.164, 7.028, 20.115], [8.197, 7.066, 23.884], [2.945, 0.068, 23.883], [3.269, 5.318, 22.071], [4.618, 3.725, 20.102], [0.504, 7.07, 23.83], [6.583, 7.04, 15.728], [5.755, 3.568, 23.834], [0.548, 8.816, 21.873], [2.946, 3.568, 23.886], [1.797, 5.318, 23.458], [8.197, 0.067, 23.882], [7.05, 8.817, 23.46], [4.088, 1.793, 18.436], [1.798, 1.816, 23.458], [4.317, 3.054, 16.188], [0.546, 5.318, 21.872], [9.824, 0.019, 20.268], [0.552, 8.988, 19.768], [4.922, 5.197, 17.926], [3.268, 1.819, 22.07], [8.52, 8.817, 22.069], [8.517, 5.319, 22.068], [8.308, 3.503, 18.179], [10.27, 4.908, 14.854], [4.432, 5.653, 15.231], [2.318, 4.067, 14.086], [8.196, 3.569, 23.886], [5.796, 1.81, 21.876], [6.332, 9.003, 19.733], [0.545, 1.809, 21.874], [3.4, 3.721, 18.154], [7.424, 8.502, 18.0], [7.048, 1.816, 23.46], [10.29, 8.558, 15.945], [3.392, 10.436, 18.62], [0.621, 5.04, 19.739], [0.373, 1.773, 19.799], [6.098, 8.884, 16.414], [4.383, 3.569, 22.362], [5.878, 1.859, 19.656], [2.946, 7.067, 23.884], [5.796, 8.816, 21.876], [1.731, 3.247, 19.348], [9.634, 0.069, 22.357], [7.049, 5.318, 23.46], [3.268, 8.818, 22.069], [0.505, 3.57, 23.828], [4.384, 7.07, 22.359], [5.756, 0.069, 23.832], [0.505, 0.068, 23.83], [7.319, 6.996, 19.988], [8.738, 6.965, 18.368], [9.276, 8.326, 14.156], [9.634, 7.068, 22.357], [9.818, 5.104, 18.266], [9.921, 1.613, 16.292], [8.437, 5.841, 14.306], [2.475, 5.631, 19.139], [9.846, 10.469, 15.91], [6.425, 2.011, 15.286], [1.132, 3.994, 15.38], [2.986, 8.572, 16.027], [1.549, 7.972, 15.276], [9.844, 1.982, 18.059], [7.106, 0.277, 19.774], [5.049, 9.304, 18.128], [4.972, 3.247, 13.644], [5.832, 5.555, 16.356], [7.332, 5.365, 17.916], [3.887, 4.074, 14.81], [2.398, 9.945, 16.951], [6.876, 4.464, 15.42], [6.912, 10.487, 15.788], [2.03, 4.384, 16.817], [3.384, 7.077, 18.841], [9.149, 6.944, 16.32], [4.705, 7.04, 20.03], [10.263, 8.488, 18.018]]}, "structure_after_r2SCAN": {"cell_angstrom": [10.5, 10.5, 29.0], "elements": "O O O O Si O O Si O O O Si O O Si O O Si O O O O O O O O O O Si O Si O Si O O Si O Si O O O O Si O Si O O Si O O Si Si Si O O Si O O O O O Si Si O Si Si O Si Si Si O O O O O O O O O O O Hf Hf O Hf Hf O O O O O O O O O O O O O Hf O Hf O Hf O O O Hf O O O O Hf O O O O O Hf O Hf O Hf Hf Hf Hf Hf Hf Hf Hf O O O Hf Hf O O Hf O O O Hf O Hf O Ge Th O O Th Ge Ge O O O O O Ge O Ge O O O O Ge O O O", "tags": "101111010100111100110011010010011000100010010101010101110000000101001001112111112221212111222121222222121211122211112212112111112122122222221112111111111111111111111111", "positions_angstrom": [[1.561, 2.052, 9.67], [8.316, 8.392, 5.292], [5.047, 5.172, 12.047], [2.324, 0.622, 11.627], [2.859, 1.867, 10.667], [6.324, 3.234, 11.037], [6.318, 6.711, 5.114], [5.0, 3.556, 11.943], [1.421, 1.264, 5.368], [6.365, 0.279, 10.399], [6.534, 1.057, 5.793], [5.37, 5.598, 5.806], [4.032, 9.624, 9.904], [4.538, 5.335, 9.497], [9.231, 8.861, 12.622], [8.262, 4.286, 12.5], [9.181, 1.003, 5.434], [1.27, 0.757, 8.665], [8.002, 9.8, 12.274], [8.372, 1.746, 11.37], [0.269, 9.429, 5.569], [5.67, 9.144, 5.601], [8.84, 7.397, 11.941], [3.13, 7.409, 8.9], [2.613, 5.385, 7.409], [6.886, 6.329, 10.486], [7.86, 4.992, 7.97], [8.038, 2.604, 7.151], [5.313, 6.056, 10.742], [3.978, 0.631, 5.569], [2.709, 4.539, 6.025], [9.382, 6.331, 9.683], [3.473, 8.2, 10.276], [3.137, 3.019, 6.322], [5.168, 0.045, 7.866], [8.206, 8.943, 8.193], [0.979, 10.017, 9.644], [0.126, 0.5, 5.951], [1.202, 4.577, 5.432], [2.591, 0.856, 7.738], [3.483, 3.115, 11.489], [9.595, 8.329, 7.614], [6.825, 8.054, 5.875], [4.64, 7.464, 11.081], [2.78, 1.459, 6.237], [4.177, 1.593, 9.756], [8.992, 4.563, 5.63], [8.258, 7.166, 10.443], [10.44, 6.802, 5.64], [6.439, 1.156, 13.05], [10.389, 5.257, 6.113], [1.397, 9.829, 11.221], [3.793, 6.082, 8.249], [0.1, 9.585, 12.149], [8.94, 3.797, 9.939], [7.23, 0.637, 11.77], [3.939, 5.173, 5.137], [8.042, 10.459, 7.627], [7.034, 8.044, 7.504], [0.086, 0.824, 7.564], [4.993, 6.322, 7.206], [9.786, 8.22, 5.999], [7.77, 4.099, 6.62], [8.127, 8.644, 9.767], [9.235, 4.966, 8.84], [5.038, 0.275, 9.463], [6.305, 4.276, 5.962], [5.329, 0.082, 6.243], [8.004, 3.33, 11.224], [7.97, 1.132, 6.516], [10.423, 5.112, 7.748], [2.207, 8.426, 11.249], [3.711, 7.15, 16.983], [9.92, 3.372, 20.104], [5.88, 6.926, 23.674], [6.775, 2.245, 17.661], [7.32, 3.432, 19.779], [0.919, 2.157, 15.435], [4.729, -0.133, 20.125], [2.61, 8.343, 19.224], [8.642, 1.674, 21.911], [1.922, 8.671, 23.3], [4.508, -0.077, 22.2], [4.604, 8.868, 15.077], [9.756, 3.424, 22.2], [6.238, 5.187, 19.589], [5.92, 5.169, 21.718], [1.786, 0.164, 19.352], [8.664, 2.561, 15.868], [10.274, 6.882, 19.968], [8.321, 6.92, 23.726], [3.07, -0.078, 23.724], [3.393, 5.173, 21.912], [4.729, 3.587, 19.948], [0.629, 6.924, 23.672], [6.688, 6.907, 15.618], [5.88, 3.422, 23.675], [0.672, 8.67, 21.715], [3.07, 3.422, 23.728], [1.921, 5.172, 23.3], [8.321, -0.078, 23.724], [7.174, 8.671, 23.301], [4.191, 1.655, 18.283], [1.922, 1.67, 23.3], [4.355, 2.973, 16.061], [0.67, 5.173, 21.714], [9.948, -0.122, 20.121], [0.679, 8.854, 19.618], [5.031, 5.082, 17.781], [3.393, 1.673, 21.911], [8.644, 8.671, 21.911], [8.641, 5.173, 21.91], [8.422, 3.39, 18.069], [10.324, 4.778, 14.762], [4.489, 5.561, 15.046], [2.344, 3.98, 13.976], [8.321, 3.424, 23.727], [5.92, 1.664, 21.718], [6.432, 8.862, 19.57], [0.67, 1.663, 21.716], [3.5, 3.588, 18.016], [7.549, 8.372, 17.858], [7.173, 1.67, 23.302], [10.439, 8.433, 15.835], [3.505, 10.294, 18.437], [0.739, 4.898, 19.576], [0.481, 1.633, 19.639], [6.25, 8.788, 16.26], [4.507, 3.423, 22.204], [5.983, 1.722, 19.494], [3.07, 6.922, 23.725], [5.921, 8.67, 21.717], [1.835, 3.102, 19.194], [9.758, -0.077, 22.199], [7.173, 5.172, 23.302], [3.393, 8.672, 21.91], [0.63, 3.424, 23.67], [4.508, 6.924, 22.201], [5.88, -0.077, 23.673], [0.629, -0.078, 23.672], [7.434, 6.866, 19.861], [8.859, 6.83, 18.236], [9.321, 8.27, 14.116], [9.758, 6.923, 22.198], [9.953, 4.964, 18.101], [10.005, 1.486, 16.159], [8.508, 5.749, 14.242], [2.604, 5.496, 19.034], [9.988, 10.338, 15.802], [6.496, 1.947, 15.194], [1.187, 3.89, 15.299], [3.134, 8.406, 15.83], [1.669, 7.831, 15.1], [9.936, 1.85, 17.92], [7.204, 0.135, 19.624], [5.167, 9.162, 17.944], [5.012, 3.158, 13.531], [5.847, 5.459, 16.189], [7.469, 5.232, 17.829], [3.916, 3.978, 14.673], [2.571, 9.797, 16.745], [6.931, 4.345, 15.341], [7.037, 10.406, 15.667], [2.096, 4.296, 16.724], [3.499, 6.941, 18.685], [9.271, 6.826, 16.198], [4.825, 6.915, 19.869], [10.389, 8.353, 17.883]]}, "run_times": ["melt and quench of 2 cells with the learned potential PET-MAD, 64 runs (168 atoms): 2,076 to 5,942 s each on 4 vCPUs (AMD EPYC, Intel Xeon).", "r²SCAN relaxation, 127 runs (168 atoms): 163 to 1,431 s each on 16 vCPUs (AMD EPYC, Intel Xeon).", "HSE06 single point, 4 runs (168 atoms): 518 to 877 s each on 16 vCPUs (AMD EPYC, Intel Xeon)."]}